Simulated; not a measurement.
{"formula": "RhPd8Pt2", "space_group": "C2/m", "property": "Bader charges", "method": {"name": "r²SCAN, with Bader's analysis of the density", "program": "our DFT code", "known_error": "In our tests on over 100 crystals, our DFT code's and VASP's mean charges of an element differed by 0.01 e in the median, and by about 0.3 e at most, in perchlorates, where our DFT code's match a calculation with all the electrons."}, "notes": ["A Bader charge is not an oxidation state: in a salt it's usually smaller, and in an alloy it also counts how the atoms share the space.", "Our own script averages the atoms' charges, and gives any maximum of the density on a bond between two like atoms of a non-metal or metalloid to those atoms.", "Electrons between the atoms, as in an electride, count as an atom's unless the density has a maximum there.", "The values leave out spin–orbit coupling.", "The remaining notes are on the crystal's structure and ground state.", "The magnetic orders were compared without spin–orbit coupling, which is strong on Rh, and can change which is lowest.", "r²SCAN can give a metal moments that are too large, or that the real one lacks, and can choose the wrong order."], "structure": {"cell": {"a": 14.114, "b": 3.904, "c": 6.183, "beta": 105.11}, "sites": [["Rh", "2a", 0, 0, 0], ["Pd", "4i", 0.0899, 0, 0.4507], ["Pd", "4i", 0.1812, 0, 0.9085], ["Pd", "4i", 0.365, 0, 0.8208], ["Pd", "4i", 0.4547, 0, 0.27], ["Pt", "4i", 0.2735, 0, 0.3662]], "relaxed_in": "r²SCAN", "starting_structure": "a calculated one from the Alexandria database"}, "values": {"mean_charges_e": {"Rh": 0.16, "Pd": 0.02, "Pt": -0.18}, "mean_basin_volumes_Å3": {"Rh": 14.7, "Pd": 14.6, "Pt": 16.6}}, "ground_state": {"method": "r²SCAN", "program": "our DFT code", "energy_above_hull_meV_per_atom": 26, "magnetic_order": "ferromagnetic"}, "run_times": {"this_property": ["Our DFT code, r²SCAN single point with Bader charges (11 atoms, 600 k-points, spin-polarised): 73 s on 16 vCPUs (Intel Xeon)."]}}